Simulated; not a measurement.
{"formula": "NdMgSi2", "space_group": "I4_1/amd", "property": "shifts of the vibrations at Γ with pressure", "method": {"name": "harmonic modes at Γ, from force constants by perturbation theory in r²SCAN, in cells with 2% less and more volume, with the shape and atoms relaxed", "program": "Our DFT code, with our own scripts for the modes and their slopes", "known_error": "In our only test on a metal, Sb, the slope was nearly twice the measured one, while in 14 insulators without moments, half of 62 measured slopes, all under 10 cm⁻¹ per GPa, were met within 0.4."}, "notes": ["A Grüneisen parameter is −d ln ν/d ln V, and a slope is that times the frequency over the bulk modulus, both at zero pressure and 0 K.", "In our tests, two codes' Grüneisen parameters differed by up to 0.15 for lines above 170 cm⁻¹, and mostly by up to 0.4 for those from 90 to 150, and none under 90 was compared. For a line near 90 cm⁻¹ that pressure softens fast, they were −5.9 and −4.4.", "In our tests on 20 non-magnetic metals in r²SCAN, 1.5 times the k-points along each axis changed the highest line's Grüneisen parameter by 3% or less in 18, and by 10 and 14% in the other two.", "The k-points can move a metal's low modes far: in our tests a denser mesh raised one by half in one metal, and made a large imaginary one real in another.", "Our tests of these vibrations against measurement had no crystal with a partly filled 4f shell in the core.", "The remaining notes are on the crystal's structure and ground state.", "Nd is calculated as trivalent, with its 4f electrons held in the core, so their moment and levels are left out. Its PAW file is pslibrary's, regenerated with an added f projector that was set by agreement with VASP."], "caution": "Some of these results are doubtful; see the notes after them.", "structure": {"origin_choice": 2, "cell": {"a": 4.262, "c": 36.658}, "sites": [["Nd", "8e", 0, 0.25, 0.2975], ["Mg", "8e", 0, 0.25, 0.1249], ["Si", "8e", 0, 0.25, 0.7641], ["Si", "8e", 0, 0.25, 0.8271]], "relaxed_in": "r²SCAN", "starting_structure": "a calculated one from the Materials Project"}, "values": {"highest_mode_slope_cm-1_per_GPa": 6.6, "highest_mode_gruneisen_parameter": 1.08, "least_gruneisen_parameter_of_modes_from_50_cm-1": 1.07, "modes": [{"frequency_cm-1": 54, "symmetry": "Eu", "allowed_in": "infrared", "gruneisen_parameter": 1.7, "slope_cm-1_per_GPa": 1.2, "kinetic_energy_and_motion": "Nd 78%, Si 22%"}, {"frequency_cm-1": 68, "symmetry": "Eg", "allowed_in": "Raman", "gruneisen_parameter": 1.5, "slope_cm-1_per_GPa": 1.3, "kinetic_energy_and_motion": "Nd 68%, Mg 18%"}, {"frequency_cm-1": 84, "symmetry": "B2u", "allowed_in": "neither Raman nor infrared", "gruneisen_parameter": 1.3, "slope_cm-1_per_GPa": 1.4, "kinetic_energy_and_motion": "Nd 91%"}, {"frequency_cm-1": 94, "symmetry": "Eg", "allowed_in": "Raman", "gruneisen_parameter": 1.8, "slope_cm-1_per_GPa": 2.2, "kinetic_energy_and_motion": "Nd 93%"}, {"frequency_cm-1": 106, "symmetry": "B1g", "allowed_in": "Raman", "gruneisen_parameter": 1.4, "slope_cm-1_per_GPa": 1.9, "kinetic_energy_and_motion": "Nd 90%"}, {"frequency_cm-1": 112, "symmetry": "A1g", "allowed_in": "Raman", "gruneisen_parameter": 1.3, "slope_cm-1_per_GPa": 1.9, "kinetic_energy_and_motion": "Nd 99%"}, {"frequency_cm-1": 129, "symmetry": "Eg", "allowed_in": "Raman", "gruneisen_parameter": 1.2, "slope_cm-1_per_GPa": 2.1, "kinetic_energy_and_motion": "Si 85%"}, {"frequency_cm-1": 136, "symmetry": "Eu", "allowed_in": "infrared", "gruneisen_parameter": 1.7, "slope_cm-1_per_GPa": 3.0, "kinetic_energy_and_motion": "Mg 58%, Si 28%"}, {"frequency_cm-1": 144, "symmetry": "Eg", "allowed_in": "Raman", "gruneisen_parameter": 1.8, "slope_cm-1_per_GPa": 3.3, "kinetic_energy_and_motion": "Mg 45%, Si 28%, Nd 26%"}, {"frequency_cm-1": 149, "symmetry": "Eu", "allowed_in": "infrared", "gruneisen_parameter": 2.0, "slope_cm-1_per_GPa": 3.8, "kinetic_energy_and_motion": "Si 79%, Nd 20%"}, {"frequency_cm-1": 178, "symmetry": "A2u", "allowed_in": "infrared", "gruneisen_parameter": 1.44, "slope_cm-1_per_GPa": 3.3, "kinetic_energy_and_motion": "Si 46%, Nd 36%, Mg 19%"}, {"frequency_cm-1": 193, "symmetry": "B1g", "allowed_in": "Raman", "gruneisen_parameter": 1.47, "slope_cm-1_per_GPa": 3.7, "kinetic_energy_and_motion": "Mg 53%, Si 38%"}, {"frequency_cm-1": 206, "symmetry": "Eu", "allowed_in": "infrared", "gruneisen_parameter": 1.29, "slope_cm-1_per_GPa": 3.4, "kinetic_energy_and_motion": "Si 77%, Mg 15%"}, {"frequency_cm-1": 207, "symmetry": "B2u", "allowed_in": "neither Raman nor infrared", "gruneisen_parameter": 1.61, "slope_cm-1_per_GPa": 4.3, "kinetic_energy_and_motion": "Si 80%"}, {"frequency_cm-1": 215, "symmetry": "A1g", "allowed_in": "Raman", "gruneisen_parameter": 1.88, "slope_cm-1_per_GPa": 5.2, "kinetic_energy_and_motion": "Mg 100%"}, {"frequency_cm-1": 216, "symmetry": "B2u", "allowed_in": "neither Raman nor infrared", "gruneisen_parameter": 1.8, "slope_cm-1_per_GPa": 5.0, "kinetic_energy_and_motion": "Mg 88%"}, {"frequency_cm-1": 219, "symmetry": "Eg", "allowed_in": "Raman", "gruneisen_parameter": 1.27, "slope_cm-1_per_GPa": 3.6, "kinetic_energy_and_motion": "Mg 51%, Si 47%"}, {"frequency_cm-1": 220, "symmetry": "Eu", "allowed_in": "infrared", "gruneisen_parameter": 1.37, "slope_cm-1_per_GPa": 3.9, "kinetic_energy_and_motion": "Si 56%, Mg 38%"}, {"frequency_cm-1": 226, "symmetry": "Eu", "allowed_in": "infrared", "gruneisen_parameter": 1.82, "slope_cm-1_per_GPa": 5.3, "kinetic_energy_and_motion": "Si 90%"}, {"frequency_cm-1": 228, "symmetry": "Eg", "allowed_in": "Raman", "gruneisen_parameter": 1.75, "slope_cm-1_per_GPa": 5.2, "kinetic_energy_and_motion": "Si 95%"}, {"frequency_cm-1": 267, "symmetry": "A2u", "allowed_in": "infrared", "gruneisen_parameter": 1.68, "slope_cm-1_per_GPa": 5.8, "kinetic_energy_and_motion": "Mg 69%, Si 31%"}, {"frequency_cm-1": 276, "symmetry": "A1g", "allowed_in": "Raman", "gruneisen_parameter": 1.2, "slope_cm-1_per_GPa": 4.3, "kinetic_energy_and_motion": "Si 100%"}, {"frequency_cm-1": 316, "symmetry": "B1g", "allowed_in": "Raman", "gruneisen_parameter": 1.43, "slope_cm-1_per_GPa": 5.8, "kinetic_energy_and_motion": "Si 61%, Mg 38%"}, {"frequency_cm-1": 331, "symmetry": "Eu", "allowed_in": "infrared", "gruneisen_parameter": 1.77, "slope_cm-1_per_GPa": 7.5, "kinetic_energy_and_motion": "Mg 76%, Si 23%"}, {"frequency_cm-1": 332, "symmetry": "Eg", "allowed_in": "Raman", "gruneisen_parameter": 1.77, "slope_cm-1_per_GPa": 7.6, "kinetic_energy_and_motion": "Mg 75%, Si 25%"}, {"frequency_cm-1": 421, "symmetry": "Eg", "allowed_in": "Raman", "gruneisen_parameter": 1.69, "slope_cm-1_per_GPa": 9.2, "kinetic_energy_and_motion": "Si 100%; stretches Si–Si"}, {"frequency_cm-1": 444, "symmetry": "A2u", "allowed_in": "infrared", "gruneisen_parameter": 1.15, "slope_cm-1_per_GPa": 6.6, "kinetic_energy_and_motion": "Si 98%; stretches Si–Si"}, {"frequency_cm-1": 446, "symmetry": "B2u", "allowed_in": "neither Raman nor infrared", "gruneisen_parameter": 1.07, "slope_cm-1_per_GPa": 6.1, "kinetic_energy_and_motion": "Si 100%; stretches Si–Si"}, {"frequency_cm-1": 463, "symmetry": "B1g", "allowed_in": "Raman", "gruneisen_parameter": 1.26, "slope_cm-1_per_GPa": 7.5, "kinetic_energy_and_motion": "Si 99%; stretches Si–Si"}, {"frequency_cm-1": 472, "symmetry": "A1g", "allowed_in": "Raman", "gruneisen_parameter": 1.08, "slope_cm-1_per_GPa": 6.6, "kinetic_energy_and_motion": "Si 100%; stretches Si–Si"}], "bulk_modulus_GPa": 78, "percent_change_of_axes_for_1_percent_of_volume": {"a": 0.37, "c": 0.26}}, "ground_state": {"method": "r²SCAN", "program": "our DFT code", "energy_above_hull_meV_per_atom": 0, "magnetic_order_without_4f_moments": "none"}, "notes_on_the_results": {"notes": ["If it's really a metal, free electrons largely hide the infrared lines.", "A separate calculation of its harmonic spectrum, by frozen waves, found no imaginary mode at its own wavevectors."]}, "run_times": {"this_property": ["Our DFT code, r²SCAN relaxation in a fixed cell, 5 runs (16 atoms, 256 k-points): from 17 s (1 step) to 38 s (3 steps) on 16 vCPUs, summing to 2.0 min.", "Our DFT code, r²SCAN DFPT Γ-point phonons with their ground state, 3 runs (16 atoms, 256 k-points): 12 to 24 min each on 16 vCPUs, summing to 57 min.", "Together these used 16 vCPU-hours."]}}